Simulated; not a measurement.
{"formula": "Cd2Ge2As3P", "space_group": "C2", "property": "point defect", "of": {"defect": "Ge on Cd's site"}, "method": {"name": "r²SCAN+rVV10 supercell at one k-point, searched from several starting structures in PBEsol, corrected for its size, and set against HSE06's band edges", "program": "VASP 6.6.1, with our DFT code for the band edges and the permittivity, and pydefect 0.10.1 for the correction", "known_error": "This sort of defect wasn't checked systematically, but donors' levels deeper than 0.1 eV were 0.4 eV from measured ones on average, and anion vacancies' 0.6 eV; formation energies were 0.5 eV off for Schottky and Frenkel pairs, nearly all in halides, and a like calculation of neutral oxygen vacancies was 0.8 eV off."}, "notes": ["Charges from +2 to 0 were calculated, in a supercell of 48 atoms whose images lie 10.9 Å apart. There, at one mean-value k-point, away from Γ, VASP relaxed nine defect structures with PBEsol, and then, with r²SCAN+rVV10, the best at each charge that the defect held. A relaxation stops, often at its first step in the second functional, once it is predicted to gain under 4 meV more in the first or 8 meV in the second, and that gain is counted. One that runs out of steps may have up to 50 meV left. The size correction (after Kumagai and Oba) uses a static permittivity of 13.7 to 14.2 by axis, from our DFT code's perturbation theory with r²SCAN. That functional gives this crystal a direct gap of only 0.45 eV, so the permittivity is a rough one, from a coarse k-mesh that avoids the points of high symmetry."], "caution": "Some of these results are doubtful; see the notes after them.", "values": {"host_band_gap_eV": 0.82, "stable_charges": [2, 1, 0], "further_charges_may_be_stable": true, "transition_levels": [{"charges": "+2/+1", "above_valence_band_eV": 0.54, "below_conduction_band_eV": 0.28}, {"charges": "+1/0", "above_valence_band_eV": 0.68, "below_conduction_band_eV": 0.13}], "formation_energy_with_fermi_level_at_valence_band_top_eV": {"+2": 0.28, "+1": 0.82, "0": 1.5}, "formation_energy_with_fermi_level_in_mid_gap_eV": 1.1, "growth_for_these_energies": {"favours_the_defect": "most", "chemical_potentials_from_elements_at_0_K_eV": {"Ge": 0.0, "Cd": -0.31}, "in_equilibrium_with": ["solid CdGeP₂ from the Materials Project", "solid GeAs from the Materials Project"]}, "opposite_growth": {"chemical_potentials_from_elements_at_0_K_eV": {"Ge": -0.1, "Cd": -0.16}, "in_equilibrium_with": ["solid CdGeAs₂ from the Materials Project", "solid Cd₃As₂ from the Materials Project", "solid CdP₂ from the Materials Project"], "adds_to_formation_energy_eV": 0.24}, "unpaired_electrons": {"+2": 0, "+1": 1, "0": 0}, "capture_of_a_carrier": {"charge_before": 1, "captures": "hole", "zero_phonon_line_eV": 0.54, "relaxation_energy_eV": 0.24, "mean_phonon_energy_meV": 23, "huang_rhys_factor": 10.6, "classical_barrier_to_nonradiative_capture_eV": 0.09, "emission_peak_if_radiative_eV": 0.29, "emission_width_at_300_K_eV": 0.27}}, "structure": {"cell": {"a": 12.538, "b": 5.921, "c": 5.879, "beta": 117.47}, "sites": [["Cd", "4c", 0.1205, 0, 0.8608], ["Ge", "4c", 0.1236, 0.5125, 0.3781], ["As", "2a", 0, 0.2878, 0], ["As", "4c", 0.2505, 0.2608, 0.7244], ["P", "2b", 0, 0.7225, 0.5]], "relaxed_in": "r²SCAN+rVV10", "starting_structure": "a calculated one from the Open Quantum Materials Database"}, "ground_state": {"method": "r²SCAN+rVV10", "program": "our DFT code", "energy_above_hull_meV_per_atom": 2, "magnetic_order": "none"}, "notes_on_the_results": {"notes": ["Aligned by the mean electrostatic potential, HSE06's valence-band top lies 0.17 eV below r²SCAN+rVV10's, and its conduction-band bottom 0.20 eV above r²SCAN+rVV10's, whose gap is 0.44 eV with the supercell's settings. Unless it is said below, a deep level stays put while those edges move, so its depth changes by that edge's shift.", "At a charge of +2, it has 1 P at 2.43 Å and 3 As at 2.49 to 2.52 Å, where Cd had 1 P at 2.55 Å and 3 As at 2.63 Å. At a charge of +1, with one unpaired electron and 53% of the atoms' spin on one Ge, one As and one P, it has 1 P at 2.49 Å and 3 As at 2.56 to 2.60 Å, where Cd had 1 P at 2.55 Å and 3 As at 2.63 Å. At a charge of 0, it has 1 P at 2.47 Å and 3 As at 2.62 Å, where Cd had 1 P at 2.55 Å and 3 As at 2.63 Å, and lies 0.3 Å off the site.", "These energies put the crystal 2 meV per atom above its competing phases of other formulas, which is within the functional's error, so it is taken as level with them, which narrows the chemical potentials' range or fixes them.", "At a charge of +1 the defect can capture a hole from the valence-band top, which frees 0.54 eV. The atoms then move, by 3.6 amu^½ Å in mass-weighted distance, and give 0.24 eV to phonons, so the emission peaks at 0.29 eV. By the forces that set off that motion, the phonons' mean energy is 23 meV, and so the Huang–Rhys factor is 11. That makes the band 0.18 eV wide at half its height in the cold, and 0.27 eV at 300 K. The two states' parabolas cross 0.09 eV up, which is the classical barrier to capture without light. Any error in HSE06's gap passes into these energies. Stiff modes rule the phonons' mean energy, so the Huang–Rhys factor is a lower bound. In our tests in GaN, this method's emission peaks were 0.15 to 0.9 eV too low.", "No run was made at a negative charge, since the search stops where PBEsol shows no level of the defect's own for more electrons, so such a state isn't ruled out.", "The charge +1 is stable by only 0.07 eV, which is within this method's error, so it may not be stable at all. Places off the site weren't searched at a charge of +2, and so small an ion may lie lower at one. Only the nearest neighbours are listed, so longer bonds may be left out.", "The remaining notes are on the crystal's structure and ground state.", "In r²SCAN+rVV10, a gap as narrow as this crystal's is often half the real one, or less."]}, "run_times": {"this_property": ["Our DFT code, r²SCAN single point, 2 runs (8 atoms): 12 s (48 k-points) and 16 s (200 k-points) on 4 vCPUs (Intel Xeon 6975P-C).", "Our DFT code, r²SCAN single point with band energies, 3 runs (8 atoms): from 11 s (135 k-points, bands at 5 k-points) to 31 s (135 k-points, bands at 172 k-points) on 4 vCPUs, summing to 60 s.", "Our DFT code, HSE06 single point with band energies (8 atoms, 75 k-points, bands at 2 k-points): 69 s on 16 vCPUs (AMD EPYC).", "Our DFT code, r²SCAN DFPT permittivity and Born charges with their ground state (8 atoms, 50 k-points): 1.9 min on 16 vCPUs (AMD EPYC).", "Our DFT code, r²SCAN DFPT Γ-point phonons with their ground state (8 atoms, 50 k-points): 13 min on 16 vCPUs (AMD EPYC).", "pydefect, finite-size charge corrections, 8 runs: 2 to 3 s each on 4 vCPUs (Intel Xeon), summing to 17 s.", "Its runs, timed or not, include those on the perfect crystal, and any on an element, but not those behind its hull of competing phases."]}}